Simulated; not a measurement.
{"material": "R-3m B₁₃C₂(0001) on Pm-3m RuAl(111)", "family": "joints between two conductors", "design": {"substrate": "RuAl", "film": "B13C2", "fit": 1}, "method": "One abrupt interface between two stoichiometric slabs in vacuum, at 0 K, with the film strained to the substrate. Indices are on the axes of each space group's standard setting. Each crystal was relaxed beforehand in r²SCAN+rVV10 in VASP. The learned potential PET-MAD ranked its faces and endings, and with D3 chose the arrangement, and but for magnetic metals and some other magnets set the film's thinning and inner displacements and each slab's far face, which DFT holds as they are. r²SCAN+rVV10 in our DFT code (PAW, 480 eV, dipole correction) relaxed up to 6 Å on each side of the interface, and the same atoms of each slab alone, for up to three pairs of endings. The values are those of the pair with the highest work of separation less the cost of its two cuts, which is the potential's less what the bare slabs gain in DFT.", "check_against_measurements": {"summary": "The works were compared with published values for 30 pairs. The 6 pairs of solid elements, whose values rest on estimated surface energies, were 0.27 J/m² off (root mean square), but the 24 of a metal on a carbide, nitride or boride, mostly measured as liquid drops and then raised by 28% (the median by which the solid metals' calculated surface energies exceed their liquids' measured surface tensions), were 1.3 J/m² too high on average, and their differences hardly beat predicting none (1.15 against 1.26 J/m²). The work functions of 41 faces, nearly all of elements, were 0.31 eV off, and 0.11 eV too low on average. Works between other compounds, and the distance, are unchecked. About a fifth of the library was added after this comparison: most of its magnets, ordered alloys and semimetals, every crystal of over 24 atoms, and those with Pr, Nd or a noble gas.", "properties": {"work of separation": {"bar": "missed, with an error in a change of 1.18 J/m², against a bar of 0.45 and 1.44 for predicting no change", "least_change_taken_as_resolved": "1.45 J/m²"}, "contact potential": {"bar": "missed, with an error in a change of 0.41 eV, against a bar of 0.30 and 0.82 for predicting no change", "least_change_taken_as_resolved": "0.45 eV"}}}, "warnings": ["Nothing tests how far the two crystals would react in time, or whether this interface could be grown. Other faces, endings or oxygen contents can give very different values."], "caution": "Some of these results are doubtful; see the notes after them.", "substrate": {"formula": "RuAl", "space_group": "Pm-3m", "lattice_lengths_A": [2.979, 2.979, 2.979], "face": "(111)", "cells_in_the_ending": 1, "outer_planes_before_relaxing": "Ru, Al at 0.9 Å, Ru at 1.7 Å, Al at 2.6 Å", "on_the_relaxed_bare_face": "each element's outermost atom lies at a depth of 0.0 Å for Ru and 0.7 Å for Al", "bare_work_function_eV": 4.59}, "film": {"formula": "B13C2", "space_group": "R-3m", "lattice_lengths_A": [5.644, 5.644, 12.078], "face": "(0001)", "cells_in_the_ending": 1, "outer_planes_before_relaxing": "B₃, B at 0.6 Å, B₃ at 1.3 Å, B₃C at 2.3 Å", "on_the_relaxed_bare_face": "each element's outermost atom lies at a depth of 0.0 Å for B and 1.8 Å for C", "note": "The lattice lengths are the unstrained crystal's, and the bare levels the strained film's.", "bare_work_function_eV": 5.6}, "fit": "4 cells of B₁₃C₂(0001) on 7 of RuAl(111), with [1-210] along [2-31], in 107.6 Å² and 278 atoms; the film is strained by −1.3% and −1.3% in the plane and +0.6% along its normal", "values": {"work_of_separation_J_per_m2": 5.34, "shortest_distance_across_A": 2.02, "contact_potential_eV": 1.0}, "standard_errors": {}, "definitions": {"work_of_separation_J_per_m2": "The energy to part the interface into two relaxed slabs, with the film still strained.", "shortest_distance_across_A": "The shortest distance between an atom of the substrate and one of the film.", "contact_potential_eV": "The film's work function less the substrate's, on the bare faces that join."}, "search": ["the learned potential PET-MAD, with D3's dispersion, relaxed 96 placings of 6 pairs of endings, and has a work of separation of 5.59 J/m² for this one", "RuAl ends, before relaxing and in one cell of its face, in Ru, Al at 0.9 Å, Ru at 1.7 Å, Al at 2.6 Å", "B₁₃C₂ ends, before relaxing and in one cell of its face, in B₃, B at 0.6 Å, B₃ at 1.3 Å, B₃C at 2.3 Å"], "other_endings": ["in the same DFT with B₁₃C₂ ending in B, B₃ at 0.6 Å, B₃C at 1.6 Å, B₃C at 2.4 Å, which ranks 0.47 J/m² behind: contact potential +0.56 eV and work of separation 4.75 J/m², with a bare work function of 5.15 eV for B₁₃C₂ and B–Ru nearest across (its joined cell's furthest atom, of B, moved 2.50 Å; less sure, for a rearranged joined cell, a rearranged bare slab and the start of a reaction or of mixing)", "in the same DFT with B₁₃C₂ ending in B₃, B₃C at 1.0 Å, B₃C at 1.7 Å, B₃ at 2.7 Å, which ranks 1.31 J/m² behind: contact potential +0.38 eV and work of separation 4.00 J/m², with a bare work function of 4.98 eV for B₁₃C₂ and B–Ru nearest across (its joined cell's furthest atom, of Ru, moved 0.59 Å)"], "bonding": "shortest distance across 2.02 Å (B–Ru, the film's atom first); contacts within 1.17 times their covalent radii and 0.7 Å of both atoms' shortest: B–Ru 46.5 per nm² at 2.02–2.61 Å, B–Al 10.2 per nm² at 2.08–2.40 Å", "structure": {"cell_A": [[-2.106, 10.944, 0.0], [-8.425, -7.296, 0.0], [0.0, 0.0, 36.0]], "symbols": "Al Ru Al Ru Al Ru Al Ru Al Ru Al Ru Al Ru Al Ru Al Ru Al Ru Al Ru Al Ru Al Ru Al Ru Al Ru Al Ru Al Ru Al Ru Al Ru Al Ru Al Ru Al Ru Al Ru Al Ru Al Ru Al Ru Al Ru Al Ru Al Ru Al Ru Al Ru Al Ru Al Ru Al Ru Al Ru Al Ru Al Ru Al Ru Al Ru Al Ru Al Ru Al Ru Al Ru Al Ru Al Ru Al Ru Al Ru Al Ru Al Ru C B B B B B B C B B B B B B B C B B B B B B C B B B B B B B C B B B B B B C B B B B B B B C B B B B B B C B B B B B B B C B B B B B B C B B B B B B B C B B B B B B C B B B B B B B C B B B B B B C B B B B B B B C B B B B B B C B B B B B B B C B B B B B B C B B B B B B B C B B B B B B C B B B B B B B C B B B B B B C B B B B B B B C B B B B B B C B B B B B B B", "substrate_atoms": 98, "positions_from_the_learned_potential_A": [[-4.21, -2.43, 6.53], [-8.42, -0.0, 7.24], [-6.32, -1.22, 8.15], [-4.21, -2.43, 9.01], [-8.43, -0.0, 9.84], [-6.32, -1.22, 10.71], [-4.21, -2.43, 11.56], [-8.43, -0.0, 12.42], [-6.34, -1.21, 13.26], [-4.21, -2.42, 14.05], [-8.43, 0.0, 15.01], [-6.33, -1.22, 15.95], [-4.19, -2.4, 16.38], [-6.26, -3.64, 17.64], [-6.32, 1.21, 6.53], [-2.11, 10.94, 7.24], [-8.42, 2.43, 8.15], [-6.32, 1.22, 9.01], [-2.11, 10.94, 9.84], [-8.42, 2.43, 10.71], [-6.32, 1.22, 11.56], [-10.52, 3.65, 12.41], [-8.42, 2.42, 13.32], [-6.3, 1.2, 14.15], [-10.5, 3.65, 14.95], [-8.43, 2.39, 15.93], [-6.39, 1.13, 16.62], [-8.38, -0.02, 17.81], [-2.11, 1.21, 6.53], [-6.32, 3.65, 7.24], [-4.21, 2.43, 8.15], [-2.11, 1.22, 9.01], [-6.32, 3.65, 9.84], [-4.21, 2.43, 10.71], [-2.11, 1.22, 11.56], [-6.31, 3.64, 12.44], [-4.21, 2.44, 13.32], [-2.11, 1.23, 14.16], [-6.33, 3.63, 15.02], [-4.27, 2.41, 16.07], [-2.01, 1.18, 16.66], [-3.98, -0.09, 17.66], [-4.21, 4.86, 6.53], [-6.32, -3.65, 7.24], [-6.32, 6.08, 8.15], [-4.21, 4.86, 9.01], [-6.32, -3.65, 9.84], [-6.32, 6.08, 10.71], [-4.21, 4.86, 11.56], [-6.33, -3.64, 12.41], [-6.31, 6.07, 13.27], [-4.22, 4.86, 14.21], [-6.33, -3.64, 14.95], [-6.33, 6.1, 15.96], [-4.32, 4.98, 16.71], [-6.47, 3.47, 17.68], [-8.42, 4.86, 6.53], [-2.11, 3.65, 7.24], [-8.42, -4.86, 8.15], [-8.43, 4.86, 9.01], [-2.11, 3.65, 9.84], [-8.42, -4.86, 10.71], [-8.42, 4.86, 11.56], [-2.12, 3.66, 12.44], [-8.44, -4.85, 13.26], [-8.42, 4.88, 14.09], [-2.14, 3.66, 15.0], [-8.45, -4.82, 15.95], [-8.43, 4.83, 16.47], [-8.43, -7.28, 17.69], [-8.42, -2.43, 6.53], [-4.21, 7.29, 7.24], [-2.11, 6.08, 8.15], [-8.43, -2.43, 9.01], [-4.21, 7.3, 9.84], [-2.11, 6.08, 10.71], [-8.42, -2.43, 11.56], [-4.21, 7.28, 12.42], [-2.12, 6.07, 13.32], [-8.44, -2.41, 14.16], [-4.21, 7.29, 14.98], [-2.09, 6.14, 16.1], [-8.42, -2.48, 16.63], [-2.39, 3.77, 17.66], [-2.11, 8.51, 6.53], [-4.21, -0.0, 7.24], [-2.11, -1.22, 8.15], [-2.11, 8.51, 9.01], [-4.21, -0.0, 9.84], [-2.11, -1.22, 10.71], [-2.11, 8.51, 11.56], [-4.21, 0.01, 12.42], [-2.09, -1.21, 13.22], [-2.1, 8.49, 14.13], [-4.2, 0.01, 15.0], [-2.05, -1.23, 15.81], [-2.08, 8.61, 16.62], [-4.31, 7.48, 17.79], [-2.22, 0.23, 29.47], [-3.19, 1.35, 29.13], [-3.76, 4.31, 29.12], [-6.03, 2.33, 29.14], [-8.56, -5.22, 28.64], [-9.07, -2.53, 28.65], [-2.72, 2.98, 28.64], [-1.16, 3.27, 28.64], [-3.67, 1.9, 27.59], [-4.0, 3.62, 27.59], [-5.33, 2.47, 27.59], [-1.2, 3.26, 27.16], [-2.9, 1.0, 26.34], [-3.62, 4.74, 26.34], [-6.5, 2.25, 26.35], [-1.18, 3.27, 25.69], [-2.2, 4.45, 25.3], [-1.69, 1.8, 25.3], [-8.07, -3.74, 25.3], [-3.32, 1.48, 24.7], [-3.82, 4.13, 24.7], [-5.87, 2.37, 24.7], [-4.34, 2.66, 24.41], [-2.62, 4.92, 23.62], [-1.89, 1.2, 23.62], [-7.45, -3.61, 23.62], [-4.34, 2.66, 22.97], [-1.85, 4.05, 22.32], [-1.49, 2.29, 22.29], [-8.55, -3.78, 22.26], [-4.35, 2.62, 21.53], [-5.35, 3.81, 21.23], [-4.87, 1.16, 21.2], [-2.82, 2.95, 21.27], [-2.33, 4.54, 20.72], [-1.75, 1.7, 20.63], [-7.96, -3.61, 20.57], [-2.23, 0.24, 20.35], [-0.52, 2.64, 19.57], [-0.97, 4.31, 19.54], [-2.22, 3.05, 19.65], [-1.69, -0.21, 19.0], [-4.49, 3.38, 18.27], [-5.04, 1.75, 18.27], [-3.39, 2.06, 18.15], [-7.49, 2.06, 29.47], [-8.45, 3.17, 29.13], [-6.92, -4.81, 29.12], [-0.77, 0.51, 29.14], [-5.4, 3.9, 28.64], [-5.92, 6.59, 28.65], [-7.98, 4.8, 28.64], [-6.43, 5.1, 28.64], [-8.93, 3.72, 27.59], [-7.16, -5.5, 27.59], [-8.49, -6.65, 27.59], [-6.47, 5.09, 27.16], [-8.16, 2.82, 26.34], [-6.78, -4.38, 26.34], [-1.23, 0.42, 26.35], [-6.45, 5.09, 25.69], [-7.46, 6.28, 25.3], [-6.96, 3.62, 25.3], [-4.91, 5.38, 25.3], [-8.58, 3.3, 24.7], [-6.98, -4.99, 24.7], [-0.6, 0.55, 24.7], [-7.5, -6.46, 24.41], [-5.78, -4.2, 23.62], [-7.16, 3.02, 23.62], [-4.3, 5.51, 23.62], [-7.5, -6.46, 22.97], [-7.11, 5.87, 22.29], [-6.76, 4.08, 22.31], [-5.41, 5.28, 22.29], [-7.46, -6.46, 21.51], [-8.47, -5.25, 21.17], [-10.11, 3.01, 21.24], [-8.01, 4.75, 21.26], [-5.39, -4.6, 20.6], [-6.96, 3.46, 20.63], [-4.77, 5.4, 20.6], [-7.52, 2.04, 20.16], [-5.69, 4.3, 19.58], [-6.05, 6.04, 19.57], [-7.37, 4.83, 19.59], [-7.53, 1.81, 18.6], [-7.98, -5.02, 17.94], [-8.09, -6.03, 19.26], [-8.69, 4.87, 18.55], [-3.27, 5.71, 29.47], [-4.24, 6.82, 29.13], [-2.7, -1.16, 29.12], [-4.98, -3.14, 29.14], [-9.61, 0.25, 28.64], [-10.13, 2.94, 28.65], [-3.77, 8.45, 28.64], [-2.22, 8.74, 28.64], [-4.72, 7.37, 27.59], [-2.95, -1.85, 27.59], [-4.27, -3.0, 27.59], [-2.25, 8.74, 27.16], [-3.95, 6.47, 26.34], [-2.57, -0.73, 26.34], [-5.44, -3.22, 26.35], [-2.23, 8.74, 25.69], [-3.25, 9.92, 25.3], [-2.75, 7.27, 25.3], [-9.13, 1.74, 25.3], [-4.37, 6.95, 24.7], [-2.77, -1.34, 24.7], [-4.82, -3.1, 24.7], [-3.28, -2.81, 24.41], [-1.56, -0.55, 23.62], [-2.95, 6.67, 23.62], [-8.51, 1.86, 23.62], [-3.28, -2.81, 22.97], [-2.91, 9.51, 22.35], [-2.57, 7.76, 22.3], [-9.63, 1.65, 22.29], [-3.3, -2.82, 21.54], [-4.29, -1.61, 21.32], [-5.9, 6.65, 21.22], [-3.88, 8.41, 21.24], [-1.25, -0.95, 20.72], [-2.81, 7.13, 20.68], [-9.02, 1.8, 20.57], [-3.28, 5.69, 20.25], [-1.58, 8.06, 19.54], [-1.95, 9.77, 19.56], [-3.32, 8.55, 19.55], [-3.0, 5.7, 18.69], [-4.17, -2.3, 18.45], [-6.29, 6.82, 18.0], [-1.94, -1.37, 17.83], [-6.43, -3.41, 29.47], [-7.4, -2.3, 29.13], [-7.97, 0.67, 29.12], [-1.82, 5.98, 29.14], [-4.35, -1.57, 28.64], [-4.86, 1.12, 28.65], [-6.93, -0.67, 28.64], [-5.38, -0.38, 28.64], [-7.88, -1.75, 27.59], [-8.21, -0.03, 27.59], [-9.54, -1.18, 27.59], [-5.41, -0.38, 27.16], [-7.11, -2.65, 26.34], [-7.83, 1.1, 26.34], [-2.29, 5.9, 26.35], [-5.39, -0.38, 25.69], [-6.41, 0.8, 25.3], [-5.9, -1.85, 25.3], [-3.86, -0.09, 25.3], [-7.53, -2.17, 24.7], [-8.04, 0.49, 24.7], [-1.66, 6.02, 24.7], [-8.55, -0.99, 24.41], [-6.83, 1.28, 23.62], [-6.11, -2.45, 23.62], [-3.24, 0.04, 23.62], [-8.55, -0.99, 22.97], [-6.11, 0.42, 22.28], [-5.75, -1.34, 22.36], [-4.39, -0.17, 22.33], [-8.6, -0.95, 21.53], [-9.6, 0.23, 21.2], [-9.09, -2.42, 21.22], [-7.08, -0.68, 21.26], [-6.55, 0.88, 20.6], [-5.99, -1.98, 20.8], [-3.74, -0.06, 20.67], [-6.42, -3.44, 20.2], [-4.66, -1.18, 19.62], [-5.14, 0.54, 19.55], [-6.52, -0.65, 19.56], [-5.9, -2.3, 19.14], [-2.06, 7.04, 18.17], [-1.27, 5.54, 18.28], [-6.89, -1.45, 17.94]], "relaxed_positions_A": [[-4.21, -2.43, 6.53], [-8.42, -0.0, 7.24], [-6.32, -1.22, 8.15], [-4.21, -2.43, 9.01], [-8.43, -0.0, 9.84], [-6.32, -1.22, 10.71], [-4.21, -2.43, 11.56], [-8.44, 0.0, 12.44], [-6.35, -1.21, 13.29], [-4.22, -2.42, 14.06], [-8.44, -0.0, 15.03], [-6.33, -1.22, 16.01], [-4.17, -2.4, 16.39], [-6.27, -3.65, 17.66], [-6.32, 1.21, 6.53], [-2.11, 10.94, 7.24], [-8.42, 2.43, 8.15], [-6.32, 1.22, 9.01], [-2.11, 10.94, 9.84], [-8.42, 2.43, 10.71], [-6.32, 1.22, 11.56], [-10.52, 3.65, 12.42], [-8.41, 2.43, 13.32], [-6.31, 1.2, 14.17], [-10.5, 3.66, 14.95], [-8.44, 2.4, 15.92], [-6.41, 1.14, 16.66], [-8.44, 0.01, 17.84], [-2.11, 1.21, 6.53], [-6.32, 3.65, 7.24], [-4.21, 2.43, 8.15], [-2.11, 1.22, 9.01], [-6.32, 3.65, 9.84], [-4.21, 2.43, 10.71], [-2.11, 1.22, 11.56], [-6.31, 3.65, 12.45], [-4.22, 2.44, 13.33], [-2.1, 1.24, 14.15], [-6.32, 3.64, 15.04], [-4.24, 2.38, 16.08], [-2.02, 1.23, 16.61], [-3.94, -0.11, 17.67], [-4.21, 4.86, 6.53], [-6.32, -3.65, 7.24], [-6.32, 6.08, 8.15], [-4.21, 4.86, 9.01], [-6.32, -3.65, 9.84], [-6.32, 6.08, 10.71], [-4.21, 4.86, 11.56], [-6.32, -3.64, 12.43], [-6.3, 6.07, 13.29], [-4.22, 4.86, 14.22], [-6.33, -3.63, 14.97], [-6.33, 6.11, 15.99], [-4.33, 4.96, 16.73], [-6.44, 3.47, 17.7], [-8.42, 4.86, 6.53], [-2.11, 3.65, 7.24], [-8.42, -4.86, 8.15], [-8.43, 4.86, 9.01], [-2.11, 3.65, 9.84], [-8.42, -4.86, 10.71], [-8.42, 4.86, 11.56], [-2.12, 3.66, 12.45], [-8.44, -4.85, 13.28], [-8.41, 4.89, 14.09], [-2.13, 3.66, 15.03], [-8.43, -4.82, 15.98], [-8.42, 4.81, 16.48], [-8.53, -7.28, 17.67], [-8.42, -2.43, 6.53], [-4.21, 7.29, 7.24], [-2.11, 6.08, 8.15], [-8.43, -2.43, 9.01], [-4.21, 7.3, 9.84], [-2.11, 6.08, 10.71], [-8.42, -2.43, 11.56], [-4.21, 7.29, 12.43], [-2.12, 6.07, 13.34], [-8.45, -2.41, 14.17], [-4.21, 7.29, 15.0], [-2.11, 6.14, 16.08], [-8.45, -2.47, 16.65], [-2.36, 3.77, 17.69], [-2.11, 8.51, 6.53], [-4.21, -0.0, 7.24], [-2.11, -1.22, 8.15], [-2.11, 8.51, 9.01], [-4.21, -0.0, 9.84], [-2.11, -1.22, 10.71], [-2.11, 8.51, 11.56], [-4.22, 0.01, 12.44], [-2.09, -1.2, 13.24], [-2.1, 8.5, 14.13], [-4.2, 0.0, 15.01], [-2.05, -1.23, 15.84], [-2.08, 8.6, 16.65], [-4.32, 7.51, 17.82], [-2.24, 0.25, 29.53], [-3.21, 1.36, 29.19], [-3.78, 4.33, 29.18], [-6.05, 2.35, 29.2], [-8.58, -5.21, 28.7], [-9.09, -2.51, 28.71], [-2.73, 2.99, 28.7], [-1.18, 3.29, 28.7], [-3.69, 1.91, 27.65], [-4.02, 3.64, 27.65], [-5.35, 2.48, 27.65], [-1.22, 3.28, 27.22], [-2.92, 1.01, 26.4], [-3.64, 4.76, 26.4], [-6.52, 2.26, 26.41], [-1.2, 3.28, 25.75], [-2.22, 4.46, 25.36], [-1.71, 1.81, 25.36], [-8.09, -3.72, 25.36], [-3.34, 1.49, 24.76], [-3.84, 4.15, 24.76], [-5.89, 2.38, 24.76], [-4.36, 2.67, 24.47], [-2.63, 4.94, 23.68], [-1.91, 1.21, 23.68], [-7.47, -3.6, 23.68], [-4.36, 2.68, 23.03], [-1.88, 4.07, 22.38], [-1.52, 2.29, 22.36], [-8.59, -3.78, 22.35], [-4.37, 2.64, 21.59], [-5.37, 3.84, 21.3], [-4.88, 1.18, 21.26], [-2.84, 2.96, 21.33], [-2.33, 4.54, 20.74], [-1.77, 1.69, 20.7], [-7.98, -3.62, 20.65], [-2.25, 0.24, 20.3], [-0.52, 2.6, 19.65], [-0.96, 4.28, 19.62], [-2.2, 3.07, 19.73], [-2.1, 0.22, 18.78], [-4.45, 3.36, 18.31], [-5.04, 1.75, 18.34], [-3.37, 2.01, 18.18], [-7.5, 2.07, 29.53], [-8.47, 3.19, 29.19], [-6.93, -4.79, 29.18], [-0.79, 0.52, 29.2], [-5.42, 3.91, 28.7], [-5.93, 6.61, 28.71], [-8.0, 4.81, 28.7], [-6.45, 5.11, 28.7], [-8.95, 3.73, 27.65], [-7.18, -5.48, 27.65], [-8.51, -6.64, 27.65], [-6.48, 5.1, 27.22], [-8.18, 2.83, 26.4], [-6.8, -4.36, 26.4], [-1.25, 0.44, 26.41], [-6.47, 5.11, 25.75], [-7.48, 6.29, 25.36], [-6.98, 3.63, 25.36], [-4.93, 5.4, 25.36], [-8.6, 3.32, 24.76], [-7.0, -4.97, 24.76], [-0.62, 0.56, 24.76], [-7.52, -6.45, 24.47], [-5.79, -4.18, 23.68], [-7.18, 3.04, 23.68], [-4.31, 5.52, 23.68], [-7.52, -6.44, 23.03], [-7.12, 5.88, 22.37], [-6.78, 4.11, 22.38], [-5.42, 5.29, 22.35], [-7.49, -6.44, 21.59], [-8.5, -5.24, 21.29], [-10.14, 3.03, 21.3], [-8.05, 4.77, 21.33], [-5.42, -4.58, 20.68], [-6.99, 3.49, 20.7], [-4.8, 5.42, 20.65], [-7.53, 2.07, 20.22], [-5.76, 4.32, 19.66], [-6.09, 6.06, 19.65], [-7.42, 4.87, 19.66], [-7.49, 1.85, 18.68], [-7.98, -4.97, 18.03], [-8.12, -6.1, 19.27], [-8.69, 4.93, 18.56], [-3.29, 5.72, 29.53], [-4.26, 6.84, 29.19], [-2.72, -1.14, 29.18], [-5.0, -3.13, 29.2], [-9.63, 0.27, 28.7], [-10.15, 2.96, 28.71], [-3.79, 8.46, 28.7], [-2.24, 8.76, 28.7], [-4.74, 7.38, 27.65], [-2.96, -1.84, 27.65], [-4.29, -2.99, 27.65], [-2.27, 8.75, 27.22], [-3.97, 6.48, 26.4], [-2.58, -0.71, 26.4], [-5.46, -3.21, 26.41], [-2.25, 8.76, 25.75], [-3.27, 9.94, 25.36], [-2.76, 7.28, 25.36], [-9.14, 1.75, 25.36], [-4.39, 6.97, 24.76], [-2.79, -1.32, 24.76], [-4.84, -3.09, 24.76], [-3.3, -2.8, 24.47], [-1.58, -0.53, 23.68], [-2.96, 6.68, 23.68], [-8.53, 1.88, 23.68], [-3.3, -2.8, 23.03], [-2.94, 9.54, 22.37], [-2.58, 7.79, 22.37], [-9.64, 1.67, 22.35], [-3.3, -2.8, 21.6], [-4.31, -1.6, 21.36], [-5.9, 6.67, 21.29], [-3.88, 8.43, 21.28], [-1.26, -0.93, 20.72], [-2.8, 7.15, 20.71], [-9.03, 1.81, 20.65], [-3.31, 5.71, 20.27], [-1.54, 8.06, 19.62], [-1.97, 9.77, 19.66], [-3.25, 8.56, 19.6], [-3.01, 5.66, 18.72], [-4.35, -2.35, 18.47], [-6.28, 6.82, 18.04], [-1.81, -1.33, 17.89], [-6.45, -3.4, 29.53], [-7.42, -2.28, 29.19], [-7.99, 0.68, 29.18], [-1.84, 5.99, 29.2], [-4.37, -1.56, 28.7], [-4.88, 1.13, 28.71], [-6.95, -0.66, 28.7], [-5.4, -0.36, 28.7], [-7.9, -1.74, 27.65], [-8.23, -0.01, 27.65], [-9.56, -1.17, 27.65], [-5.43, -0.37, 27.22], [-7.13, -2.64, 26.4], [-7.85, 1.11, 26.4], [-2.3, 5.91, 26.41], [-5.41, -0.36, 25.75], [-6.43, 0.82, 25.36], [-5.92, -1.84, 25.36], [-3.88, -0.07, 25.36], [-7.55, -2.15, 24.76], [-8.06, 0.5, 24.76], [-1.68, 6.03, 24.76], [-8.57, -0.97, 24.47], [-6.85, 1.29, 23.68], [-6.12, -2.44, 23.68], [-3.26, 0.05, 23.68], [-8.57, -0.97, 23.03], [-6.12, 0.44, 22.35], [-5.76, -1.31, 22.43], [-4.38, -0.15, 22.38], [-8.6, -0.96, 21.6], [-9.6, 0.23, 21.29], [-9.11, -2.42, 21.29], [-7.08, -0.67, 21.33], [-6.55, 0.89, 20.64], [-6.0, -1.97, 20.88], [-3.75, -0.05, 20.72], [-6.45, -3.43, 20.31], [-4.72, -1.19, 19.69], [-5.13, 0.52, 19.61], [-6.5, -0.65, 19.64], [-6.0, -2.35, 19.21], [-2.12, 7.06, 18.28], [-1.3, 5.57, 18.3], [-6.93, -1.42, 18.01]], "largest_force_eV_per_A": 0.073}, "notes_on_the_results": {"warnings": ["The joined cell has rearranged, moving an atom of B in B₁₃C₂ by 1.6 Å, and another search could end elsewhere.", "Alone, the slab of B₁₃C₂ has rearranged, moving an atom of B by 1.2 Å. Its bare levels are that slab's, and the work is measured against it."]}, "run_times": ["structure search with the learned potential PET-MAD and D3 (278 atoms): 1,368 s on 16 vCPUs (Intel Xeon).", "r²SCAN+rVV10 relaxation of a slab in our DFT code, 7 runs (98 to 278 atoms): 99 to 1,426 s each on 16 vCPUs (AMD EPYC).", "r²SCAN+rVV10 single point of a slab in our DFT code, 5 runs (98 to 278 atoms): 129 to 476 s each on 16 vCPUs (AMD EPYC).", "r²SCAN+rVV10 single point of a slab in our DFT code, 2 runs (278 atoms): 219 to 243 s each on 60 vCPUs (AMD EPYC)."]}